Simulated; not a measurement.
{"formula": "Rb2CuCrS4", "space_group": "Fddd", "property": "electric field gradients and quadrupole couplings", "method": {"name": "r²SCAN+rVV10", "program": "dft", "known_error": "In our tests on 74 crystals, none a known magnet or with a U, 83 quadrupole couplings lay typically 10% from the measured ones, but small ones can be far off, and in four salts with nearly degenerate d orbitals Fe's Mössbauer splittings were mostly 1.6 to 3 times too large."}, "notes": ["The gradients are for atoms at rest. Vzz is the tensor's principal value of largest size. A coupling is the size of eQVzz/h, for the isotope's tabulated quadrupole moment Q (Stone, IAEA, INDC(NDS)-0833, 2021).", "The gradients are those of the magnetic state, whose order, uneven filling of the orbitals or slight distortion can give a site a gradient or an asymmetry that the structure's symmetry forbids. Where it makes a site's atoms differ, the largest is given. An NQR line leaves out the hyperfine field of that order, which would split it.", "The remaining notes are on the crystal's structure and ground state.", "Without a U, r²SCAN+rVV10 can turn an insulating sulfide or selenide with moments into a metal, as r²SCAN did GaV₄S₈ in our tests, though most such metals had no gap in HSE06 either.", "r²SCAN+rVV10 can give a metal moments that are too large, or that the real one lacks, and can choose the wrong order."], "caution": "Some of these results are doubtful; see the notes after them.", "structure": {"origin_choice": 2, "cell": {"a": 5.429, "b": 13.077, "c": 23.046}, "sites": [["Rb", "16g", 0.125, 0.125, 0.4463], ["Cu", "8a", 0.125, 0.125, 0.125], ["Cr", "8b", 0.125, 0.125, 0.625], ["S", "32h", 0.1064, 0.2803, 0.928]], "relaxed_in": "r²SCAN+rVV10", "starting_structure": "a calculated one, made by putting other elements into a structure from the Materials Project or the Crystallography Open Database and relaxing it with the learned potential PET-OMat"}, "values": {"sites": {"Rb": {"Vzz_1e21_V_per_m2": 1.23, "asymmetry": 0.25, "isotope": "87Rb", "quadrupole_coupling_size_MHz": 3.96, "highest_NQR_line_MHz": 2.0}, "Cu": {"Vzz_1e21_V_per_m2": -3.01, "asymmetry": 0.19, "Vzz_axis": "along a", "isotope": "63Cu", "quadrupole_coupling_size_MHz": 16.0, "highest_NQR_line_MHz": 8.04}, "Cr": {"Vzz_1e21_V_per_m2": -1.41, "asymmetry": 0.61, "isotope": "53Cr", "quadrupole_coupling_size_MHz": 5.12, "highest_NQR_line_MHz": 2.71}, "S": {"Vzz_1e21_V_per_m2": -5.03, "asymmetry": 0.18, "isotope": "33S", "quadrupole_coupling_size_MHz": 8.43, "highest_NQR_line_MHz": 4.24}}}, "ground_state": {"method": "r²SCAN+rVV10", "program": "dft", "energy_above_hull_meV_per_atom": 19, "magnetic_order": "ferromagnetic", "kind_of_order_is_decided_in_this_method": false}, "notes_on_the_results": {"notes": ["By Löwdin's projections, Cu's d orbitals hold 9.66 electrons, and dxy + dx²−y² − (dxz + dyz)/2 − dz² is −0.02, with z along the axis of Vzz. These counts move charge from anions to cations, so they compare only between sites with like neighbours, and to about 0.03 electron. A positive imbalance makes Vzz more positive, but uneven p orbitals, which aren't counted, often outweigh it.", "At Rb, Cr and S, a coarser mesh of k-points may change the gradient by up to a quarter, or by 0.04 × 10²¹ V/m² where it is small.", "The remaining notes are on the crystal's structure and ground state.", "The magnetic order is undecided, since the lowest states are too close to rank with confidence."]}, "run_times": {"this_property": ["r²SCAN+rVV10 single point with electric field gradients, 2 runs (16 atoms, spin-polarised): 2.0 min (540 k-points) and 2.2 min (320 k-points) on 16 vCPUs (Intel Xeon).", "r²SCAN+rVV10 single point (16 atoms, 320 k-points, spin-polarised): 2.0 min on 16 vCPUs (Intel Xeon).", "Together these used 99 vCPU-minutes."]}}